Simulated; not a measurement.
{"material": "Yb₃Si₅ on InP(001)", "family": "semiconductors under one contact", "design": {"semiconductor": "InP", "face": "(001)", "contact": "Yb3Si5"}, "name": "Yb₃Si₅ on InP(001)", "semiconductor": "InP", "semiconductor_face": "(001)", "contact": "Yb3Si5", "contact_structure": "AlB₂ type with ordered vacancies", "contact_space_group": "P-62m", "spin": "none, so any magnetic order is left out", "terminating_element": null, "segregated_element": null, "method": "Periodic cells of alternating semiconductor and contact, each with two interfaces and its own orientation of the contact, which takes the strain. The learned potential PET-MAD chose each cell's endings and arrangement. Our DFT code then relaxed all but the semiconductor's middle in r²SCAN (PAW, 480 eV). A barrier joins r²SCAN's Fermi level to the bulk's HSE06 band edges through the electrostatic potential in that middle, with spin–orbit coupling in the valence edge. It and the interface energy are means of the cell's two interfaces. The interface energy is against the bulk semiconductor and the strained contact, whose strain energy is the learned potential's, at the chemical potentials given, which are in the middle of any range that is left free, and against the pure element for any added atoms. That with no reservoir has each cell at the potentials that favour it least, of those that the two crystals allow. A relaxation has settled once its forces are under 0.12 eV/Å and the next step promises under 0.03 eV, or once they are under 0.35 eV/Å and two steps have gained under 0.03 eV.", "check_against_measurements": {"summary": "The calculated electron barriers were compared with 84 published values, for cleanly laid metals and a few silicides on 16 semiconductors, and their difference between two semiconductors under one contact was 0.42 eV off (root mean square), or 0.38 eV without two partly finished cases. Diamond, SiC, GaN and ZnO were then set aside, as their barriers had been 0.6 to 1.2 eV off in separate checks of changing the contact, and on the other eleven it was 0.30 eV off, against 0.58 eV for predicting none, with barriers that were 0.16 eV too low on average, and nearly 0.4 eV on ZnS, ZnTe and CdTe. The difference between two contacts on one III–V crystal was worse than predicting none, and so was that between two nitrides or other such compounds on Si or Ge. On Ge, counting a later comparison, six of the seven contacts that were calculated under 0.35 eV measure 0.49 to 0.60. The ordered alloys, InAs, GaSb, AlSb, AlP, BP, BAs, BeTe, CdSe, the polar faces of CdS, compound contacts on any of these but Si and Ge, hole barriers, interface energies and the effect of changing the face are unchecked.", "properties": {"electron barrier": {"bar": "missed, with an error in a change of 0.42 eV, against a bar of 0.40 and 1.50 for predicting no change, once two partly finished cases are counted", "least_change_taken_as_resolved": "0.45 eV"}}, "failed": {"a barrier's change between two contacts on one III–V crystal": "an error in a change of 0.22 eV, against a bar of 0.40 and 0.17 for predicting no change", "a barrier's change between two nitrides or other such compounds on Si or Ge": "an error in a change of 0.36 eV, against a bar of 0.40 and 0.26 for predicting no change"}}, "notes": ["every interface is clean and at 0 K; the search lets the outer 3 to 4 Å of each crystal mix, which for a reactive metal can take up most or all of the contact, as that may be only 11 Å thick", "the search is short and can miss the lowest arrangement, and the barriers have no image lowering or band bending", "the k-mesh is shifted to leave out the zone's centre, so states at a band's very edge aren't sampled; a negative barrier means that the Fermi level lies in the band, and its size is rough", "VASP supplied the band edges' small steps from the k-mesh to the true extrema, and the spin–orbit shift"], "caution": "Some of these results are doubtful; see the notes after them.", "electron_barrier_eV": 0.32, "hole_barrier_eV": 1.01, "hse06_band_gap_eV": 1.34, "interface_energy_J_per_m2": 0.43, "interface_energy_with_no_reservoir_J_per_m2": 0.78, "values_are": "means over the cells", "cells_without_a_result": 0, "barrier_standard_error_eV": 0.25, "barrier_standard_error_is": "from the difference between a cell's two interfaces", "chemical_potentials_against_the_elements_eV": {"In": -0.38, "P": -0.38, "Yb": -0.79, "Si": -0.47}, "cells": [{"contact_face": "(10-10)", "contact_strains_percent": [1.4, -6.0], "area_angstrom2": 104.6, "formula": "In48P54Si57Yb37", "electron_barrier_eV": 0.32, "hole_barrier_eV": 1.01, "interface_energy_J_per_m2": 0.43, "rough_electron_barriers_at_the_semiconductors_upper_and_lower_faces_from_the_field_in_its_middle_eV": [0.58, 0.07], "k_mesh": [4, 2, 1], "largest_force_eV_per_angstrom": 0.154, "relaxation_settled": false, "thickest_mixed_layer_angstrom": 1.9, "contact_atoms": 94, "contact_atoms_over_3.6_angstrom_from_the_semiconductors": 65, "structure_from_the_learned_potential": {"lattice_angstrom": [[8.349, 0.0, 0.0], [0.0, 12.523, 0.0], [4.108, 3.518, 44.285]], "species": ["Si", "Si", "Si", "Si", "Si", "Yb", "Si", "Si", "Si", "Si", "Yb", "Yb", "Si", "Si", "P", "Yb", "Si", "Yb", "Si", "Yb", "Yb", "Yb", "P", "P", "P", "P", "P", "In", "In", "In", "In", "In", "In", "P", "P", "P", "P", "P", "P", "In", "In", "In", "In", "In", "In", "P", "P", "P", "P", "P", "P", "In", "In", "In", "In", "In", "In", "P", "P", "P", "P", "P", "P", "In", "In", "In", "In", "In", "In", "P", "P", "P", "P", "P", "P", "In", "In", "In", "In", "In", "In", "P", "P", "P", "P", "P", "P", "In", "In", "In", "In", "In", "In", "P", "P", "P", "P", "P", "P", "In", "In", "In", "In", "In", "In", "P", "P", "P", "P", "P", "P", "In", "In", "In", "In", "In", "In", "Si", "Si", "Yb", "Si", "P", "Si", "P", "P", "P", "Yb", "Yb", "P", "P", "Yb", "Yb", "Yb", "Si", "Si", "Yb", "Si", "Si", "Si", "Si", "Si", "Yb", "Si", "Yb", "Yb", "Yb", "Yb", "Yb", "Si", "Si", "Si", "Si", "Si", "Si", "Si", "Si", "Yb", "Yb", "Yb", "Yb", "Si", "Si", "Si", "Si", "Si", "Si", "Si", "Si", "Si", "Si", "Si", "Si", "Yb", "Yb", "Yb", "Yb", "Yb", "Yb", "Yb", "Yb", "Si", "Si", "Si", "Si", "Si", "Si", "Si", "Si", "Yb", "Yb", "Yb", "Yb", "Si", "Si", "Si", "Si"], "cartesian_positions_angstrom": [[2.308, 11.666, -17.156], [4.176, 4.336, -17.601], [0.169, 4.407, -17.6], [4.212, 7.946, -15.817], [0.046, 7.996, -15.765], [6.331, 5.729, -15.946], [5.365, 0.996, -15.599], [7.844, 1.083, -15.662], [1.133, 11.746, -15.096], [7.686, 10.312, -15.65], [2.162, 5.576, -15.508], [4.346, 10.791, -15.13], [4.631, 3.25, -15.446], [8.231, 3.412, -15.357], [4.398, 6.618, -13.974], [2.085, 8.508, -13.37], [3.024, 2.701, -13.793], [2.231, 0.034, -12.484], [0.99, 3.81, -13.24], [6.596, 8.332, -13.17], [6.573, 0.031, -12.898], [6.102, 4.259, -12.855], [0.6, 5.957, -12.585], [4.301, 10.372, -12.142], [0.084, 10.368, -11.896], [0.119, 2.166, -11.845], [4.267, 2.101, -11.856], [2.457, 6.126, -10.601], [6.302, 10.351, -10.33], [5.494, 6.342, -10.441], [2.143, 10.244, -10.269], [2.216, 2.256, -10.166], [6.36, 2.233, -10.138], [2.073, 8.157, -8.914], [6.187, 8.297, -8.876], [6.251, 4.364, -8.834], [6.297, 12.514, -8.934], [2.146, 12.485, -8.966], [2.094, 4.3, -8.79], [4.197, 12.517, -7.408], [4.181, 4.186, -7.319], [4.114, 8.343, -7.361], [0.052, 12.502, -7.424], [-0.014, 4.213, -7.343], [-0.026, 8.315, -7.429], [4.18, 2.065, -5.921], [4.177, 6.274, -5.882], [4.172, 10.444, -5.927], [0.004, 2.072, -5.947], [-0.002, 6.284, -5.893], [0.001, 10.417, -5.955], [6.262, 10.436, -4.428], [6.262, 2.087, -4.428], [6.262, 6.262, -4.428], [2.087, 10.436, -4.428], [2.087, 2.087, -4.428], [2.087, 6.262, -4.428], [6.262, 0.0, -2.952], [6.262, 4.174, -2.952], [6.262, 8.349, -2.952], [2.087, 0.0, -2.952], [2.087, 4.174, -2.952], [2.087, 8.349, -2.952], [0.0, 8.349, -1.476], [0.0, 12.524, -1.476], [0.0, 4.174, -1.476], [4.174, 8.349, -1.476], [4.174, 12.524, -1.476], [4.174, 4.174, -1.476], [0.0, 10.436, 0.0], [0.0, 2.087, 0.0], [0.0, 6.262, 0.0], [4.174, 10.436, 0.0], [4.174, 2.087, 0.0], [4.174, 6.262, 0.0], [2.087, 6.262, 1.476], [2.087, 10.436, 1.476], [2.087, 2.087, 1.476], [6.262, 6.262, 1.476], [6.262, 10.436, 1.476], [6.262, 2.087, 1.476], [2.087, 8.349, 2.952], [2.087, 0.0, 2.952], [2.087, 4.174, 2.952], [6.262, 8.349, 2.952], [6.262, 0.0, 2.952], [6.262, 4.174, 2.952], [4.174, 4.174, 4.428], [4.174, 8.349, 4.428], [4.174, 12.524, 4.428], [0.0, 4.174, 4.428], [0.0, 8.349, 4.428], [0.0, 0.0, 4.428], [4.132, 6.267, 5.861], [4.147, 10.435, 5.957], [4.164, 2.081, 5.899], [0.042, 6.267, 5.861], [0.029, 10.434, 5.957], [0.009, 2.082, 5.899], [6.26, 2.068, 7.36], [6.261, 6.198, 7.224], [6.262, 10.457, 7.412], [2.085, 2.089, 7.403], [2.087, 6.276, 7.392], [2.087, 10.424, 7.527], [6.263, 8.246, 8.708], [6.257, 4.177, 8.758], [2.084, 4.204, 8.841], [6.263, 0.031, 8.903], [2.088, 0.043, 8.968], [2.087, 8.297, 9.074], [4.202, 4.612, 10.254], [8.312, 4.607, 10.253], [4.393, 7.49, 10.265], [8.133, 7.486, 10.264], [4.211, 0.373, 10.414], [8.313, 0.369, 10.415], [4.184, 2.59, 11.891], [8.339, 2.587, 11.89], [2.086, 9.216, 11.909], [7.426, 9.123, 12.329], [0.009, 11.162, 12.36], [5.09, 9.128, 12.331], [4.156, 11.167, 12.359], [2.087, 2.575, 13.107], [6.262, 2.638, 13.121], [6.262, 5.583, 13.598], [2.089, 5.469, 13.618], [0.122, 7.701, 13.833], [4.056, 7.703, 13.836], [6.258, 12.333, 13.935], [2.083, 12.33, 14.013], [6.253, 9.004, 15.777], [4.175, 4.695, 15.864], [-0.001, 4.695, 15.863], [2.081, 8.977, 15.949], [4.166, 10.997, 16.008], [-0.002, 10.995, 16.005], [4.179, 0.74, 16.07], [8.339, 0.739, 16.067], [8.288, 6.931, 16.009], [6.259, 2.742, 16.062], [4.212, 6.932, 16.014], [2.085, 2.739, 16.079], [6.254, 5.904, 17.988], [6.253, 12.15, 18.013], [2.081, 5.906, 17.967], [2.08, 12.151, 18.022], [8.339, 7.928, 18.119], [8.339, 1.695, 18.189], [4.175, 7.932, 18.123], [4.168, 1.697, 18.194], [8.334, 10.178, 18.218], [8.342, 3.969, 18.142], [4.175, 10.179, 18.223], [4.17, 3.969, 18.145], [6.266, 9.037, 20.179], [6.26, 2.907, 20.155], [2.071, 9.032, 20.179], [2.072, 2.916, 20.153], [0.003, 6.536, 20.165], [-0.008, 0.336, 20.145], [4.173, 6.539, 20.163], [4.171, 0.33, 20.149], [8.339, 10.153, 22.215], [8.345, 3.986, 22.228], [4.164, 10.175, 22.166], [4.171, 3.992, 22.14], [8.34, 7.898, 22.212], [8.334, 1.708, 22.097], [4.172, 7.92, 22.175], [4.159, 1.708, 22.093], [6.253, 12.177, 22.28], [6.255, 5.927, 22.38], [2.067, 12.177, 22.27], [2.083, 5.934, 22.396], [6.252, 9.044, 24.373], [6.227, 2.764, 24.124], [2.079, 9.026, 24.387], [2.08, 2.798, 24.102], [8.34, 11.096, 24.353], [8.296, 4.7, 24.545], [4.15, 11.094, 24.319], [4.2, 4.724, 24.433], [8.326, 0.83, 24.284], [8.3, 6.97, 24.475], [4.142, 0.822, 24.275], [4.226, 7.002, 24.401], [6.217, 12.397, 26.406], [6.228, 5.656, 26.776], [2.038, 12.559, 26.364], [2.16, 5.851, 26.286], [-0.061, 10.169, 26.498], [0.306, 3.39, 26.599], [4.182, 10.243, 26.495], [4.098, 3.198, 26.614]]}, "structure_relaxed_in_r2scan": {"lattice_angstrom": [[8.349, 0.0, 0.0], [0.0, 12.523, 0.0], [4.155, 3.545, 43.664]], "species": ["Si", "Si", "Si", "Si", "Si", "Yb", "Si", "Si", "Si", "Si", "Yb", "Yb", "Si", "Si", "P", "Yb", "Si", "Yb", "Si", "Yb", "Yb", "Yb", "P", "P", "P", "P", "P", "In", "In", "In", "In", "In", "In", "P", "P", "P", "P", "P", "P", "In", "In", "In", "In", "In", "In", "P", "P", "P", "P", "P", "P", "In", "In", "In", "In", "In", "In", "P", "P", "P", "P", "P", "P", "In", "In", "In", "In", "In", "In", "P", "P", "P", "P", "P", "P", "In", "In", "In", "In", "In", "In", "P", "P", "P", "P", "P", "P", "In", "In", "In", "In", "In", "In", "P", "P", "P", "P", "P", "P", "In", "In", "In", "In", "In", "In", "P", "P", "P", "P", "P", "P", "In", "In", "In", "In", "In", "In", "Si", "Si", "Yb", "Si", "P", "Si", "P", "P", "P", "Yb", "Yb", "P", "P", "Yb", "Yb", "Yb", "Si", "Si", "Yb", "Si", "Si", "Si", "Si", "Si", "Yb", "Si", "Yb", "Yb", "Yb", "Yb", "Yb", "Si", "Si", "Si", "Si", "Si", "Si", "Si", "Si", "Yb", "Yb", "Yb", "Yb", "Si", "Si", "Si", "Si", "Si", "Si", "Si", "Si", "Si", "Si", "Si", "Si", "Yb", "Yb", "Yb", "Yb", "Yb", "Yb", "Yb", "Yb", "Si", "Si", "Si", "Si", "Si", "Si", "Si", "Si", "Yb", "Yb", "Yb", "Yb", "Si", "Si", "Si", "Si"], "cartesian_positions_angstrom": [[2.282, 11.564, -17.054], [4.158, 4.31, -17.358], [0.116, 4.412, -17.369], [4.181, 8.0, -15.639], [0.032, 8.064, -15.552], [6.265, 5.715, -15.8], [5.403, 0.963, -15.435], [7.845, 1.102, -15.557], [1.113, 11.787, -14.976], [7.596, 10.386, -15.559], [2.162, 5.601, -15.396], [4.224, 10.851, -15.034], [4.691, 3.25, -15.291], [8.126, 3.439, -15.244], [4.42, 6.606, -13.873], [2.147, 8.38, -13.256], [2.992, 2.586, -13.782], [2.254, 0.009, -12.392], [1.019, 3.816, -13.205], [6.545, 8.339, -13.174], [6.64, -0.049, -12.901], [6.059, 4.241, -12.801], [0.672, 5.938, -12.624], [4.294, 10.378, -12.198], [0.082, 10.313, -11.994], [0.129, 2.104, -11.9], [4.284, 2.03, -11.907], [2.627, 6.126, -10.64], [6.319, 10.322, -10.369], [5.681, 6.389, -10.551], [2.106, 10.227, -10.288], [2.222, 2.27, -10.208], [6.399, 2.228, -10.183], [2.062, 8.15, -8.913], [6.181, 8.306, -8.857], [6.256, 4.361, -8.868], [6.312, 12.507, -8.97], [2.145, 12.492, -8.996], [2.097, 4.31, -8.817], [4.208, 12.518, -7.445], [4.192, 4.176, -7.359], [4.105, 8.355, -7.374], [0.054, 12.503, -7.441], [-0.017, 4.21, -7.38], [-0.026, 8.327, -7.436], [4.18, 2.064, -5.928], [4.176, 6.269, -5.89], [4.169, 10.456, -5.926], [0.003, 2.074, -5.948], [-0.002, 6.281, -5.896], [0.001, 10.426, -5.945], [6.262, 10.436, -4.428], [6.262, 2.087, -4.428], [6.262, 6.262, -4.428], [2.087, 10.436, -4.428], [2.087, 2.087, -4.428], [2.087, 6.262, -4.428], [6.262, 0.0, -2.952], [6.262, 4.174, -2.952], [6.262, 8.349, -2.952], [2.087, 0.0, -2.952], [2.087, 4.174, -2.952], [2.087, 8.349, -2.952], [0.0, 8.349, -1.476], [0.0, 12.524, -1.476], [0.0, 4.174, -1.476], [4.174, 8.349, -1.476], [4.174, 12.524, -1.476], [4.174, 4.174, -1.476], [0.0, 10.436, 0.0], [0.0, 2.087, 0.0], [0.0, 6.262, 0.0], [4.174, 10.436, 0.0], [4.174, 2.087, 0.0], [4.174, 6.262, 0.0], [2.087, 6.262, 1.476], [2.087, 10.436, 1.476], [2.087, 2.087, 1.476], [6.262, 6.262, 1.476], [6.262, 10.436, 1.476], [6.262, 2.087, 1.476], [2.087, 8.349, 2.952], [2.087, 0.0, 2.952], [2.087, 4.174, 2.952], [6.262, 8.349, 2.952], [6.262, 0.0, 2.952], [6.262, 4.174, 2.952], [4.174, 4.174, 4.428], [4.174, 8.349, 4.428], [4.174, 12.524, 4.428], [0.0, 4.174, 4.428], [0.0, 8.349, 4.428], [0.0, 0.0, 4.428], [4.126, 6.273, 5.89], [4.151, 10.443, 5.97], [4.171, 2.088, 5.927], [0.046, 6.273, 5.89], [0.022, 10.443, 5.97], [0.001, 2.087, 5.927], [6.26, 2.088, 7.434], [6.26, 6.208, 7.277], [6.261, 10.478, 7.457], [2.086, 2.133, 7.446], [2.086, 6.314, 7.467], [2.086, 10.469, 7.556], [6.26, 8.271, 8.764], [6.26, 4.204, 8.852], [2.085, 4.237, 8.924], [6.259, 0.041, 9.002], [2.085, 0.088, 9.024], [2.085, 8.381, 9.161], [4.202, 4.665, 10.368], [8.317, 4.664, 10.368], [4.364, 7.561, 10.321], [8.154, 7.56, 10.322], [4.19, 0.36, 10.52], [8.328, 0.359, 10.519], [4.185, 2.61, 12.025], [8.332, 2.609, 12.025], [2.083, 9.193, 12.068], [7.447, 9.154, 12.469], [0.069, 11.179, 12.55], [5.068, 9.154, 12.468], [4.096, 11.178, 12.552], [2.084, 2.628, 13.318], [6.258, 2.608, 13.33], [6.256, 5.511, 13.972], [2.083, 5.48, 14.001], [0.115, 7.648, 13.887], [4.052, 7.646, 13.884], [6.256, 12.281, 14.054], [2.082, 12.37, 14.128], [6.256, 8.952, 15.997], [4.169, 4.621, 16.022], [-0.007, 4.618, 16.021], [2.079, 8.92, 16.107], [4.152, 10.928, 16.082], [0.008, 10.931, 16.075], [4.179, 0.722, 16.035], [8.331, 0.724, 16.03], [8.308, 6.908, 16.055], [6.253, 2.695, 16.226], [4.202, 6.911, 16.054], [2.082, 2.698, 16.247], [6.255, 5.905, 17.929], [6.255, 12.148, 17.921], [2.078, 5.903, 17.922], [2.077, 12.152, 17.928], [8.35, 7.94, 18.174], [8.336, 1.646, 18.193], [4.158, 7.941, 18.171], [4.165, 1.641, 18.201], [8.338, 10.265, 18.399], [8.339, 3.991, 18.352], [4.168, 10.269, 18.409], [4.166, 3.992, 18.354], [6.255, 8.883, 20.067], [6.254, 2.651, 20.059], [2.078, 8.884, 20.085], [2.073, 2.65, 20.052], [-0.012, 6.413, 20.064], [-0.008, 0.145, 20.049], [4.175, 6.389, 20.056], [4.17, 0.116, 20.051], [8.331, 10.235, 21.761], [8.349, 3.999, 21.8], [4.173, 10.251, 21.737], [4.154, 4.016, 21.753], [8.334, 7.931, 22.0], [8.344, 1.66, 21.93], [4.178, 7.936, 21.975], [4.152, 1.664, 21.909], [6.25, 12.191, 22.166], [6.255, 5.922, 22.227], [2.072, 12.181, 22.174], [2.078, 5.934, 22.231], [6.259, 9.041, 24.048], [6.218, 2.781, 23.734], [2.086, 9.046, 24.074], [2.07, 2.779, 23.775], [8.324, 11.093, 23.98], [8.326, 4.684, 24.14], [4.186, 11.074, 23.977], [4.154, 4.683, 24.082], [8.312, 0.867, 24.152], [8.325, 6.971, 24.145], [4.147, 0.856, 24.117], [4.218, 6.994, 24.148], [6.232, 12.3, 26.013], [6.235, 5.634, 26.251], [2.078, 12.426, 25.982], [2.143, 5.844, 25.882], [-0.034, 10.178, 26.116], [0.314, 3.457, 26.182], [4.157, 10.264, 26.166], [4.096, 3.2, 26.121]]}}], "notes_on_the_results": {"notes": ["in cell 1 the two interfaces together are rich in the semiconductor's anions, as the search could choose among a face's endings and add atoms; a real contact with fewer to draw on could have another barrier", "the relaxation of cell 1 stopped before it had settled, so those values aren't a fully relaxed interface's", "at electron barriers under 0.09 eV the Fermi level is inside r²SCAN's own conduction band, whose electrons may hold the barrier up", "in its cell the two crystals have mixed, so the interface isn't abrupt: the barrier there is that of the mixed layer found, and not of the contact's own crystal and face, and the interface energy includes the heat of that reaction, as far as this thin cell and short search let it go", "the search could add or remove atoms at the chemical potentials given, as if from a reservoir, and the interface energy includes what that gained; had the two crystals been their only source, with pure elements left over, the same cells would give 0.78 J/m², or less if those elements reacted in turn", "the learned potential has this contact's own cell up to 6% from r²SCAN's, so its choice of cells, and the strain energy that the interface energy rests on, are less sure"]}, "run_times": ["structure search with the learned potential PET-MAD (196 atoms): 844 s on 16 vCPUs (AMD EPYC).", "r²SCAN relaxation in our DFT code (196 atoms): 5,440 s on 16 vCPUs (AMD EPYC).", "r²SCAN single point in our DFT code (196 atoms): 926 s on 60 vCPUs (Intel Xeon)."]}